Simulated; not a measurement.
{"formula": "LaNi2Si2N", "space_group": "I4/mmm", "property": "plasma frequency and Fermi velocity", "method": {"name": "r²SCAN", "program": "The DFT code and BoltzTraP2 26.3.1", "known_error": "In our tests on 28 metals, its plasma frequencies missed the measured ones by 13% in the median and were mostly too high, most of all in the magnets Fe and FeSn, at 1.7 and 2.6 times the measured."}, "notes": ["BoltzTraP2 interpolated the bands from 210 irreducible k-points. The sums over the Fermi surface are at 300 K, without spin–orbit coupling. The plasma frequency is Drude's, unscreened. All electrons are taken to have one mean free path λ, which isn't calculated. Correlations that make electrons heavier are left out."], "values": {"plasma_frequency_eV": 4.31, "rms_fermi_velocity_1e5_m_per_s": 4.59, "resistivity_times_mean_free_path_1e-16_ohm_m2": 12.6, "lowest_plasma_frequency_eV": 3.08, "highest_plasma_frequency_eV": 4.81, "resistivity_times_mean_free_path_along_best_axis_1e-16_ohm_m2": 10.4, "resistivity_times_mean_free_path_along_worst_axis_1e-16_ohm_m2": 21.8}, "structure": {"cell": {"a": 3.833, "c": 11.746}, "sites": [["La", "2a", 0, 0, 0], ["Ni", "4d", 0, 0.5, 0.25], ["Si", "4e", 0, 0, 0.3517], ["N", "2b", 0, 0, 0.5]], "relaxed_in": "r²SCAN", "starting_structure": "a calculated one, made by putting other elements into a structure from the Materials Project or the Crystallography Open Database and relaxing it with the learned potential PET-OMat"}, "ground_state": {"method": "r²SCAN", "program": "dft", "energy_above_hull_meV_per_atom": 25, "magnetic_order": "none"}, "notes_on_the_results": {"notes": ["The plasma frequency is 4.81 eV in the ab plane and 3.08 along c, with a root mean square of 4.31. On their own k-mesh, these sums have 0.48 states per eV and atom at the Fermi level.", "The resistivity times λ is 10.4 × 10⁻¹⁶ Ω m² in the ab plane and 21.8 along c, with a harmonic mean of 12.6."]}, "run_times": {"this_property": ["r²SCAN single point with band energies, 3 runs (6 atoms, 512 k-points): from 8 s (bands at 89 k-points) to 12 s (bands at 320 k-points) on 4 vCPUs (AMD EPYC), summing to 32 s.", "BoltzTraP2, band interpolation and Boltzmann transport, 2 runs (6 atoms, 4 bands): 5 s (89 irreducible k-points) and 5 s (210 irreducible k-points) on 4 vCPUs (AMD EPYC).", "Together these used 2.8 vCPU-minutes."]}}